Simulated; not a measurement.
{"formula": "Hg3AsSe4I", "space_group": "P6_3mc", "property": "effective masses", "method": {"name": "r²SCAN+rVV10 without spin–orbit coupling or phonons, as the bare bands' conductivity masses, averaged over each edge's carriers at 300 K", "program": "The DFT code and BoltzTraP2 26.3.1", "known_error": "In our tests against HSE06 with spin–orbit coupling, r²SCAN's mean masses were 8% off for the electrons of 12 semiconductors and 13% off for the holes of nine, which were mostly too light."}, "notes": ["A carrier's mass is the harmonic mean over directions.", "The distance to the next band is the least at one k-point, among the states within 0.1 eV of the edge.", "Spin–orbit coupling on its heavy atoms can change the masses markedly.", "Coordinates of k are in the reciprocal axes of the conventional cell.", "The remaining notes are on the crystal's structure and ground state.", "The gap in r²SCAN+rVV10 is typically 20 to 30% too narrow, by our tests.", "With spin–orbit coupling a gap in r²SCAN+rVV10 is usually too narrow, so it needn't be nearer the real one than the gap without."], "caution": "The crystal's structure or ground state is in some doubt; see the notes after the results.", "structure": {"cell": {"a": 7.75, "c": 9.986}, "sites": [["Hg", "6c", 0.4965, 0.5035, 0], ["As", "2a", 0, 0, 0.011], ["Se", "2b", "1/3", "2/3", 0.1381], ["Se", "6c", 0.1509, 0.8491, 0.3788], ["I", "2b", "1/3", "2/3", 0.7211]], "relaxed_in": "r²SCAN+rVV10", "starting_structure": "a measured one from the Crystallography Open Database"}, "values": {"electron_mass_mₑ": 0.25, "electron_masses_by_direction_mₑ": {"in the ab plane": 0.19, "along c": 0.61}, "electron_density_of_states_mass_mₑ": 0.41, "effective_density_of_conduction_states_at_300_K_per_cm3": 6.6e+18, "conduction_bottom_at": "near k = (0, 0, 0.27)", "distance_to_the_next_conduction_band_eV": 0.37, "hole_mass_mₑ": 1.4, "hole_masses_by_direction_mₑ": {"in the ab plane": 2.8, "along c": 0.69}, "hole_density_of_states_mass_mₑ": 5.6, "effective_density_of_valence_states_at_300_K_per_cm3": 3.3e+20, "valence_top_at": "near k = (0.2, 0.2, 0)", "distance_to_the_next_valence_band_eV": 0.0}, "ground_state": {"method": "r²SCAN+rVV10", "program": "dft", "energy_above_hull_meV_per_atom": 0, "magnetic_order": "none"}, "notes_on_the_results": {"notes": ["The remaining notes are on the crystal's structure and ground state.", "The ground state's band edges weren't searched for again with spin–orbit coupling, so its gap with that may be too wide."]}, "run_times": {"this_property": ["r²SCAN+rVV10 single point with band energies, 6 runs (18 atoms, 3×3×3 k-mesh): from 15 s (bands at 18 k-points) to 2.7 min (bands at 320 k-points) on 16 vCPUs (AMD EPYC), summing to 7.9 min.", "r²SCAN+rVV10 single point with band energies (18 atoms, 3×3×3 k-mesh, bands at 1 k-point): 30 s on 4 vCPUs (AMD EPYC).", "BoltzTraP2, band interpolation and Boltzmann transport (18 atoms, 7 bands, 334 irreducible k-points): 12 s on 4 vCPUs (AMD EPYC).", "Together these used 2.2 vCPU-hours."]}}